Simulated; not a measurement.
{"formula": "RuS2", "space_group": "Pa-3", "property": "Seebeck coefficient against doping and temperature", "of": {"carriers": "holes"}, "method": {"name": "Boltzmann equation at a constant relaxation time, on HSE06's bands with spin–orbit coupling, as our own script fitted them to its levels and r²SCAN's", "program": "Our DFT code and BoltzTraP2 26.3.1", "known_error": "In our tests on 16 doped crystals with gaps under 1 eV in r²SCAN, it missed 66 measured coefficients by 20 μV/K in the median, and nine in ten by under 70."}, "notes": ["BoltzTraP2 interpolated the bands from 184 k-points that symmetry leaves distinct, and misses further points near the edges by about 3 meV.", "Each mass is that of one parabolic band with as many holes and the same conductivity or Seebeck coefficient.", "While one sign of carrier conducts, the coefficient depends on how the relaxation time changes with energy, and not on its length. The second set of values has scattering in proportion to the density of states, which in doped crystals missed measurements by more, nearly always falling short, and sometimes had the wrong sign.", "Doping only moves the Fermi level in the static crystal's bands, which is crude at 10²¹ per cm³. Phonon drag and polarons are left out, and whether the crystal can be so doped or so heated isn't calculated."], "caution": "Some of these results are doubtful; see the notes after them.", "values": {"net_doping_per_cm3": [1e+18, 1e+19, 1e+20, 1e+21], "seebeck_coefficient_microvolt_per_K": {"300 K": [803, 605, 409, 223], "600 K": [875, 677, 478, 281], "900 K": [904, 706, 508, 309]}, "seebeck_coefficient_with_scattering_by_density_of_states_microvolt_per_K": {"300 K": [699, 501, 308, 152], "600 K": [834, 636, 439, 250], "900 K": [809, 686, 488, 293]}, "conductivity_over_relaxation_time_1e18_per_ohm_m_s": {"300 K": [0.012, 0.12, 1.2, 11], "600 K": [0.01, 0.1, 0.99, 9.7], "900 K": [0.0086, 0.086, 0.86, 8.5]}, "fermi_level_below_the_valence_band_top_eV": {"300 K": [-0.17, -0.11, -0.05, 0.02], "600 K": [-0.4, -0.29, -0.17, -0.04], "900 K": [-0.66, -0.48, -0.3, -0.11]}, "conductivity_mass_in_electron_masses": {"300 K": [2.3, 2.3, 2.3, 2.5], "600 K": [2.8, 2.8, 2.8, 2.9], "900 K": [3.3, 3.3, 3.3, 3.3]}, "seebeck_mass_in_electron_masses": {"300 K": [11, 11, 11, 12], "600 K": [9.6, 9.6, 9.6, 9.4], "900 K": [8.0, 8.0, 8.0, 7.9]}, "highest_power_factor_over_relaxation_time_1e10_W_per_m_K2_s": {"300 K": 57, "600 K": 77, "900 K": 81}, "doping_at_that_power_factor_per_cm3": {"300 K": 1e+21, "600 K": 1e+21, "900 K": 1e+21}, "seebeck_coefficient_at_that_power_factor_microvolt_per_K": {"300 K": 223, "600 K": 281, "900 K": 309}, "gap_of_these_bands_eV": 1.72}, "structure": {"cell": {"a": 5.632}, "sites": [["Ru", "4a", 0, 0, 0], ["S", "8c", 0.3879, 0.3879, 0.3879]], "relaxed_in": "r²SCAN", "starting_structure": "a measured one from the Crystallography Open Database"}, "ground_state": {"method": "r²SCAN", "program": "our DFT code", "energy_above_hull_meV_per_atom": 0, "magnetic_order": "none"}, "notes_on_the_results": {"notes": ["The bands are r²SCAN's, corrected by a fit to HSE06's own levels at 46 k-points. Near the edges the fit misses a point that is left out of it by about 9 meV, on average.", "The bands have a gap of 1.72 eV, against a gap of 0.86 eV in r²SCAN with spin–orbit coupling.", "Within 0.3 eV of their top, the valence bands have maxima at a point near k = (0.44, 0, 0) (6 valleys), at a point near k = (0.49, 0.4, 0) (6 valleys, 0.02 eV lower), at a point near k = (0.4, 0, 0) (6 valleys, 0.20 eV lower) and at a point near k = (0.5, 0.25, 0) (6 valleys, 0.29 eV lower). Here k is in the reciprocal axes of the conventional cell. Valleys with a barrier of under 15 meV between them count as one.", "At 900 K and light doping, the undoped crystal's own electrons and holes shrink the second set's values, which then hang on the gap.", "The highest power factor is sought among the dopings of 10¹⁷ to 10²¹ per cm³ that give the coefficient the carriers' own sign, and leave the Fermi level within 0.5 eV of the gap. At 300, 600 and 900 K it is still rising at one of those limits.", "The remaining notes are on the crystal's structure and ground state.", "An estimate puts this formula's other structure higher. It rests on a stored DFT result in ABINIT's r²SCAN, shifted by a fit to the scale of our DFT code's r²SCAN. Only the shift depends on a structure that a learned potential relaxed.", "At its size, the gap in r²SCAN is typically 20 to 40% too narrow, by our tests, and can be under half the real one."]}, "run_times": {"this_property": ["Our DFT code, r²SCAN+SOC single point with band energies, 6 runs (12 atoms, 5×5×5 k-mesh): from 7 s (bands at 4 k-points) to 25 s (bands at 114 k-points) on 16 vCPUs (AMD EPYC), summing to 72 s.", "Gaussian-process model of a hybrid's correction to the bands, 4 runs: 1 to 2 s each on 4 vCPUs (Intel Xeon), summing to 7 s.", "Our DFT code, HSE06+SOC single point with band energies, 3 runs (12 atoms, 3×3×3 k-mesh, light settings): from 54 s (bands at 12 k-points) to 65 s (bands at 18 k-points) on 16 vCPUs (AMD EPYC), summing to 3.0 min.", "BoltzTraP2, band interpolation and Boltzmann transport (12 atoms, 13 bands, 184 irreducible k-points): 6 s on 4 vCPUs (Intel Xeon).", "BoltzTraP2, band interpolation and search for valleys (12 atoms, 13 bands, 184 irreducible k-points): 2 s on 4 vCPUs (Intel Xeon).", "Together these used 67 vCPU-minutes."]}}